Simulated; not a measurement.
{"formula": "Rb2Ca2SbP", "space_group": "P4mm", "property": "orbital make-up of the electronic states", "method": {"name": "r²SCAN+rVV10, with Löwdin's projections of the states", "program": "our DFT code", "known_error": "In our tests on 61 crystals, our DFT code and VASP agreed within 0.05 eV on a centre and 1 point on a share nine times in ten, but another choice of orbitals often changes a share by 10 to 60% of itself, and typically moves a centre by 0.1 eV, or by 0.3 for an early metal's d and 0.7 for a metal's p."}, "notes": ["Our DFT code projects the states on free atoms' orbitals, made orthogonal by Löwdin's method, and our own script averages over energy, so counts and shares are approximate.", "A shell's centre is the mean energy of the middle 80% of its filled states, over all its element's atoms, and its marks are the means around their 10% and 90% points. Its count includes its share of the bonds, so a formally empty shell has one too.", "Energies are from the valence-band top, and states are counted down to −17 eV. A shell may have gaps between its marks, so its centre is a mean and needn't be a level. Weight in a distant band can pull a mark far out, and the centre too.", "The shares of the highest filled and the lowest empty state are means over any states that are degenerate with them. Those within 0.3 eV can differ, since a flatter band nearby can outweigh that state.", "The empty d shell of Ca is projected on for the shares, and not for the counts.", "The d shell of Ca is wide enough to take in part of the neighbours' states, so its weight in the filled states can be too high.", "These states are calculated without spin–orbit coupling, which would split Rb 4p and Sb 5p.", "The remaining notes are on the crystal's structure and ground state.", "The gap in r²SCAN+rVV10 is typically 20 to 30% too narrow, by our tests.", "With spin–orbit coupling a gap in r²SCAN+rVV10 is usually too narrow, so it needn't be nearer the real one than the gap without."], "caution": "Some of these results are doubtful; see the notes after them.", "structure": {"cell": {"a": 5.176, "c": 8.119}, "sites": [["Rb", "1a", 0, 0, 0], ["Rb", "1b", 0.5, 0.5, 0.2595], ["Ca", "2c", 0.5, 0, 0.6512], ["Sb", "1a", 0, 0, 0.4366], ["P", "1b", 0.5, 0.5, 0.8152]], "relaxed_in": "r²SCAN+rVV10", "starting_structure": "a calculated one from the Open Quantum Materials Database"}, "values": {"filled_shells": {"Rb 4p": {"electrons_per_atom": 6.0, "centre_eV": -11.63, "lower_mark_eV": -11.9, "upper_mark_eV": -11.4}, "Sb 5s": {"electrons_per_atom": 1.8, "centre_eV": -7.41, "lower_mark_eV": -7.5, "upper_mark_eV": -7.1}, "Sb 5p": {"electrons_per_atom": 4.9, "centre_eV": -0.46, "lower_mark_eV": -1.4, "upper_mark_eV": -0.1}, "P 3p": {"electrons_per_atom": 4.9, "centre_eV": -0.63, "lower_mark_eV": -1.4, "upper_mark_eV": -0.2}}, "shares_within_0.3_eV_of_the_valence_band_top_percent": {"Sb 5p": 52, "P 3p": 28, "Ca 3d": 15, "the rest": 5}, "shares_within_0.3_eV_of_the_conduction_band_bottom_percent": {"Ca 3d": 44, "Sb 5s": 3, "P 3p": 2, "Sb 5p": 1, "the rest": 50}, "shares_of_the_highest_filled_state_percent": {"Sb 5p": 78, "Ca 3d": 19, "the rest": 3}, "shares_of_the_lowest_empty_state_percent": {"Sb 5s": 15, "P 3p": 3, "the rest": 81}}, "ground_state": {"method": "r²SCAN+rVV10", "program": "our DFT code", "energy_above_hull_meV_per_atom": 18, "magnetic_order": "none"}, "notes_on_the_results": {"notes": ["The highest energy at which Rb 4p holds most of the states is −11.37 eV, and the next band begins 3.00 eV above that.", "The rest of the states lies in shells that aren't named, such as most elements' outer s, or in no orbital, as between the atoms. At the conduction-band bottom it is so large that the named shells are a poor description. Most metals' empty p shells aren't projected on, so their neighbours' counts and shares take in part of that weight."]}, "run_times": {"this_property": ["Our DFT code, r²SCAN+rVV10 single point with density of states, 2 runs (6 atoms, 75 k-points, 847-point k-mesh for the density of states): 7 to 16 s each on 16 vCPUs.", "Of these, the runs added for the analysis of the shells (methods run: r²SCAN+rVV10) used 4.3 vCPU-minutes.", "Of these, the runs added for the analysis of the band edges (methods run: r²SCAN+rVV10) used 1.9 vCPU-minutes.", "A calculation may also rest on runs that weren't added for it."]}}